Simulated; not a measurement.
{"formula": "Zn5Te4S", "space_group": "Imm2", "property": "electronic permittivity and Born charges", "method": {"name": "HSE06 perturbation theory, with the ions held, on the structure from r²SCAN+rVV10", "program": "dft", "known_error": "In our tests of HSE06 on 19 crystals without moments, the electronic permittivity was typically 2% from the measured one, and at worst 35% too low."}, "notes": ["Those differ slightly, which adds to the error of any difference between the runs, and can by itself fail a check.", "The indices and the reflectance, at normal incidence, hold well below the gap and above the vibrations, and the polarisability is by Clausius and Mossotti's relation. A single permittivity is a mean over directions, and the single index and the reflectance follow from the mean electronic permittivity. The principal indices are listed lowest first, and the birefringence is their spread.", "Tensors have x along a and y in the plane of a and b, and a Born tensor is that of the atom at its site's listed position, with a row for each direction of the field. An element's sites are numbered in the structure's order.", "The structure's stability wasn't tested in HSE06.", "The values leave out spin–orbit coupling.", "The remaining notes are on the crystal's structure and ground state.", "The gap in r²SCAN+rVV10 is typically 20 to 30% too narrow, by our tests.", "With spin–orbit coupling a gap in r²SCAN+rVV10 is usually too narrow, so it needn't be nearer the real one than the gap without."], "caution": "Some of these results are doubtful; see the notes after them.", "values": {"electronic_permittivity": 6.99, "refractive_index": 2.64, "principal_refractive_indices": [2.637, 2.646, 2.651], "birefringence": 0.014, "reflectance_below_the_gap": 0.204, "electronic_polarisability_Å3_per_formula_unit": 41.6, "electronic_permittivity_tensor": [[7.0, 0, 0], [0, 7.03, 0], [0, 0, 6.95]], "born_charges_e": [{"site": "Zn1", "mean": 2.2, "tensor": [[2.2, 0, 0], [0, 2.26, 0], [0, 0, 2.14]]}, {"site": "Zn2", "mean": 1.92, "tensor": [[1.93, 0, 0], [0, 1.93, -0.07], [0, 0.07, 1.89]]}, {"site": "Zn3", "mean": 2.05, "tensor": [[2.01, 0, 0], [0, 2.08, 0.02], [0, -0.07, 2.05]]}, {"site": "Te1", "mean": -1.87, "tensor": [[-1.83, 0, 0], [0, -1.85, -0.09], [0, 0.03, -1.95]]}, {"site": "Te2", "mean": -1.9, "tensor": [[-1.93, 0, 0], [0, -1.94, 0.05], [0, 0.07, -1.82]]}, {"site": "S", "mean": -2.58, "tensor": [[-2.57, 0, 0], [0, -2.68, 0], [0, 0, -2.49]]}]}, "structure": {"cell": {"a": 4.204, "b": 21.059, "c": 5.909}, "sites": [["Zn", "2a", 0, 0, 0], ["Zn", "4d", 0, 0.2007, 0.0522], ["Zn", "4d", 0, 0.4113, 0.0535], ["Te", "4d", 0, 0.0953, 0.2894], ["Te", "4d", 0, 0.3048, 0.2916], ["S", "2b", 0, 0.5, 0.2928]], "relaxed_in": "r²SCAN+rVV10", "starting_structure": "a calculated one, made by putting other elements into a structure from the Materials Project or the Crystallography Open Database and relaxing it with the learned potential PET-OMat"}, "ground_state": {"method": "r²SCAN+rVV10", "program": "dft", "energy_above_hull_meV_per_atom": 30, "magnetic_order": "none"}, "notes_on_the_results": {"notes": ["The field's k-mesh was a little too coarse. So HSE06's response is corrected by two thirds of the change that r²SCAN shows from that mesh to a converged one, since HSE06's electronic permittivity changed by about that share in our tests. Uncorrected, the mean electronic permittivity is 6.77.", "Where the gap without exact exchange is narrow or closed, as it is here, HSE06's electronic permittivity can be far off."]}, "run_times": {"this_property": ["HSE06 single point (10 atoms, 36 k-points): 31 s on 16 vCPUs (AMD EPYC).", "HSE06 DFPT permittivity and Born charges with their ground state (10 atoms, 36 k-points): 16 min on 32 vCPUs (AMD EPYC).", "r²SCAN DFPT permittivity and Born charges with their ground state (10 atoms, 36 k-points): 64 s on 16 vCPUs (AMD EPYC).", "r²SCAN DFPT permittivity and Born charges with their ground state (10 atoms, 96 k-points, 432-point k-mesh for the density and further k-points of its own for the field's response): 1.8 min on 16 vCPUs (AMD EPYC).", "Together these used 9.4 vCPU-hours."]}}